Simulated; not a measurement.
{"formula": "SrPt2GaSn", "space_group": "P2_1/m", "property": "electric field gradients and quadrupole couplings", "method": {"name": "r²SCAN", "program": "dft", "known_error": "These runs use's own PAW data, which differ from the ground state's."}, "notes": ["The gradients are for atoms at rest. Vzz is the tensor's principal value of largest size. A coupling is the size of eQVzz/h, for the isotope's tabulated quadrupole moment Q (Stone, IAEA, INDC(NDS)-0833, 2021). A site's number counts its element's sites in the structure's order.", "Spin–orbit coupling is left out, which can move the gradients at and beside Pt and Sn. In our tests it moved some heavy elements' by next to nothing, and Bi's in Bi₂Se₃ by over half."], "caution": "Some of these results are doubtful; see the notes after them.", "structure": {"cell": {"a": 4.683, "b": 4.583, "c": 10.118, "beta": 92.08}, "sites": [["Sr", "2e", 0.2349, 0.25, 0.256], ["Pt", "2e", 0.2711, 0.25, 0.6087], ["Pt", "2e", 0.8097, 0.25, 0.0031], ["Ga", "2e", 0.7619, 0.25, 0.5023], ["Sn", "2e", 0.2993, 0.25, 0.8726]], "relaxed_in": "r²SCAN", "starting_structure": "a calculated one from the Open Quantum Materials Database"}, "values": {"sites": {"Sr": {"Vzz_1e21_V_per_m2": -2.85, "asymmetry": 0.57, "isotope": "87Sr", "quadrupole_coupling_size_MHz": 21.0, "highest_NQR_line_MHz": 3.41}, "Pt1": {"Vzz_1e21_V_per_m2": -3.67, "asymmetry": 0.41, "Vzz_axis": "at 68° to its shortest bond (to Ga)"}, "Pt2": {"Vzz_1e21_V_per_m2": 14.8, "asymmetry": 0.63, "Vzz_axis": "at 64° to its shortest bond (to Sn)"}, "Ga": {"Vzz_1e21_V_per_m2": 3.43, "asymmetry": 0.01, "isotope": "69Ga", "quadrupole_coupling_size_MHz": 14.2, "highest_NQR_line_MHz": 7.08}, "Sn": {"Vzz_1e21_V_per_m2": 4.52, "asymmetry": 0.21}}}, "ground_state": {"method": "r²SCAN", "program": "dft", "energy_above_hull_meV_per_atom": 24, "magnetic_order": "none"}, "notes_on_the_results": {"notes": ["At Pt1, a coarser mesh of k-points changes the gradient by 6%.", "By Löwdin's projections in the DFT code, Pt1's d orbitals hold 9.06 electrons, and dxy + dx²−y² − (dxz + dyz)/2 − dz² is −0.01, with z along the axis of Vzz; Pt2's d orbitals hold 9.12 electrons, and dxy + dx²−y² − (dxz + dyz)/2 − dz² is −0.06, with z along the axis of Vzz. These counts move charge from anions to cations, so they compare only between sites with like neighbours, and to about 0.03 electron. A positive imbalance makes Vzz more positive, but uneven p orbitals, which aren't counted, often outweigh it.", "The gradient at Pt1 and Pt2 is what is left of large parts that cancel.", "At Sr, Ga and Sn, a coarser mesh of k-points may change the gradient by up to a quarter, or by 0.04 × 10²¹ V/m² where it is small.", "We haven't compared a gradient at Pt1 and Pt2 with measurement, so the known error doesn't cover it."]}, "run_times": {"this_property": ["r²SCAN single point with electric field gradients (10 atoms, 1,890 k-points): 50 s on 16 vCPUs (Intel Xeon).", "r²SCAN single point with electric field gradients on a coarser k-mesh as a check (10 atoms, 880 k-points): 1.7 min on 4 vCPUs (Intel Xeon).", "r²SCAN single point (10 atoms, 432 k-points): 21 s on 16 vCPUs (AMD EPYC).", "Together these used 26 vCPU-minutes."]}}